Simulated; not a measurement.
{"material": "Au(001) on TiSi₂(111) (C54 structure)", "family": "metal films on silicides and a germanide", "design": {"metal": "Au(001)", "substrate": "TiSi2(111)"}, "interface": "Au(001) on TiSi₂(111) (C54 structure)", "metal_structure": "fcc", "model": "A clean film on a clean face, at 0 K. It is strained to a common cell with at least six of its atoms to a layer, and never to a smaller one or a multiple of that, even where the two lattices match, so it usually meets the face at many different sites. The work of adhesion is the work to part them, or twice the metal's surface energy if that is less. The contact angle follows from it by the Young–Dupré equation.", "method": "r²SCAN+rVV10 with PAW at 450 eV, in the DFT code. The learned potential PET-MAD searched for the face's reconstruction and the film's placing, and DFT relaxed the lowest that it found, with the ceramic's lower half held and the film's outer layers rigid. There is no dipole correction. Each material's crystal and surface energy, and an insulator's band edges, were calculated once beforehand, and aren't among this design's timed runs.", "check_against_measurements": {"summary": "No measurement of wetting was found for these crystals, so the values are unchecked. On insulating oxides and halides, the same method's changes were 0.73 J/m² off, against 0.84 for predicting none.", "properties": {}}, "caution": "Some of these results are doubtful; see the notes after them.", "work_of_adhesion_J_per_m2": 2.44, "work_to_part_J_per_m2": 2.44, "work_to_part_before_sides_relax_J_per_m2": 3.25, "work_to_part_by_PET_MAD_J_per_m2": 2.06, "given_back_as_sides_relax_J_per_m2": {"film": 0.38, "ceramic": 0.42}, "contact_angle_degrees": 41, "metal_surface_energy_J_per_m2": 1.39, "ceramic_surface_energy_mean_of_both_faces_J_per_m2": 1.87, "first_layer_above_highest_ceramic_atom_angstrom": 1.13, "first_layer_to_nearest_ceramic_atom": {"Au–Si": {"least_angstrom": 2.39, "mean_angstrom": 2.47, "film_atoms": 8, "film_atoms_near_the_least": 8, "near_means_within_angstrom": 0.35}, "Au–Ti": {"least_angstrom": 2.76, "mean_angstrom": 3.14, "film_atoms": 8, "film_atoms_near_the_least": 6, "near_means_within_angstrom": 0.35}}, "in_the_top_angstrom_of_a_cell_of_the_bare_face": "2 Si and 1 Ti", "area_angstrom2": 67.4, "film_principal_strains": [0.0245, -0.0221], "angle_as_laid_between_film_shortest_in_plane_bond_and_face_shortest_repeat_degrees": 38.5, "k_mesh": [5, 2, 1], "crystals": ["TiSi₂ is indexed in Fddd, with a = 4.771 Å, b = 8.210 Å, c = 8.514 Å, as DFT relaxed it. It started from the Crystallography Open Database's entry 1532210, which PET-MAD relaxed first."], "structure_relaxed_by_PET_MAD": {"cell_angstrom": [[-3.549, 4.73, 0.0], [-10.694, -4.73, 0.0], [0.0, 0.0, 29.33]], "elements": ["Si", "Si", "Si", "Si", "Si", "Si", "Ti", "Ti", "Ti", "Ti", "Ti", "Ti", "Si", "Si", "Si", "Si", "Si", "Si", "Si", "Si", "Si", "Si", "Si", "Si", "Ti", "Ti", "Ti", "Ti", "Ti", "Ti", "Si", "Si", "Si", "Si", "Si", "Si", "Si", "Si", "Si", "Si", "Si", "Si", "Ti", "Ti", "Ti", "Ti", "Ti", "Ti", "Si", "Si", "Si", "Si", "Si", "Si", "Au", "Au", "Au", "Au", "Au", "Au", "Au", "Au", "Au", "Au", "Au", "Au", "Au", "Au", "Au", "Au", "Au", "Au", "Au", "Au", "Au", "Au", "Au", "Au", "Au", "Au", "Au", "Au", "Au", "Au", "Au", "Au"], "positions_angstrom": [[-4.87, -2.09, 5.5], [-3.672, 2.64, 5.5], [-9.618, -2.09, 5.5], [-7.14, 0.714, 6.138], [-2.392, 0.714, 6.138], [-11.888, 0.714, 6.138], [-5.983, 2.984, 6.47], [-11.929, -1.746, 6.47], [-7.182, -1.746, 6.47], [-4.811, 0.208, 7.251], [-10.757, -4.522, 7.251], [-9.558, 0.208, 7.251], [-8.353, 2.415, 7.841], [-3.605, 2.415, 7.841], [-9.552, -2.315, 7.841], [-2.414, -0.378, 8.609], [-11.909, -0.378, 8.609], [-7.161, -0.378, 8.609], [-6.039, 1.83, 8.888], [-11.986, -2.9, 8.888], [-7.238, -2.9, 8.888], [-4.847, -0.939, 9.843], [-3.648, 3.791, 9.843], [-9.595, -0.939, 9.843], [-8.366, 1.25, 10.164], [-3.618, 1.25, 10.164], [-9.564, -3.48, 10.164], [-5.995, 3.159, 11.082], [-11.94, -1.58, 11.098], [-7.186, -1.573, 11.076], [-5.949, 0.62, 11.42], [-1.225, 0.636, 11.434], [-10.718, 0.636, 11.423], [-8.33, 2.577, 12.362], [-3.58, 2.561, 12.367], [-9.522, -2.164, 12.341], [-8.414, 0.069, 12.58], [-3.666, 0.065, 12.624], [-13.178, 0.068, 12.593], [-6.041, 1.994, 13.449], [-11.987, -2.771, 13.56], [-7.196, -2.722, 13.53], [-1.252, -0.55, 13.941], [-10.772, -0.53, 13.897], [-5.959, -0.511, 13.988], [-8.377, 1.375, 14.708], [-3.597, 1.359, 14.795], [-9.57, -3.326, 14.706], [-3.648, -1.115, 15.254], [-13.169, -1.107, 15.075], [-8.42, -1.129, 14.951], [-5.969, 1.605, 15.806], [-10.968, -1.829, 16.237], [-7.17, -3.7, 15.937], [-5.986, 3.296, 17.59], [-8.004, 5.277, 17.432], [-10.972, 4.686, 17.017], [-12.338, 2.089, 17.474], [-14.698, 0.376, 16.723], [-9.092, 2.458, 17.159], [-14.056, 4.446, 17.996], [-16.667, 2.544, 17.362], [-4.1, 2.904, 19.636], [-5.844, 5.317, 19.562], [-8.08, 3.507, 19.652], [-10.302, 1.798, 19.732], [-12.677, -0.026, 19.665], [-9.87, 5.872, 19.57], [-11.971, 4.082, 19.71], [-14.331, 2.279, 19.719], [-6.071, 3.217, 21.78], [-7.846, 5.582, 21.78], [-10.076, 3.809, 21.78], [-12.306, 2.035, 21.78], [-14.535, 0.261, 21.78], [-8.301, 1.443, 21.78], [-14.08, 4.4, 21.78], [-16.31, 2.626, 21.78], [-4.069, 2.922, 23.83], [-5.844, 5.287, 23.83], [-8.073, 3.513, 23.83], [-10.303, 1.739, 23.83], [-12.533, -0.035, 23.83], [-9.848, 5.878, 23.83], [-12.078, 4.104, 23.83], [-14.308, 2.33, 23.83]]}, "structure_relaxed_by_DFT": {"cell_angstrom": [[-3.549, 4.73, 0.0], [-10.694, -4.73, 0.0], [0.0, 0.0, 29.33]], "elements": ["Si", "Si", "Si", "Si", "Si", "Si", "Ti", "Ti", "Ti", "Ti", "Ti", "Ti", "Si", "Si", "Si", "Si", "Si", "Si", "Si", "Si", "Si", "Si", "Si", "Si", "Ti", "Ti", "Ti", "Ti", "Ti", "Ti", "Si", "Si", "Si", "Si", "Si", "Si", "Si", "Si", "Si", "Si", "Si", "Si", "Ti", "Ti", "Ti", "Ti", "Ti", "Ti", "Si", "Si", "Si", "Si", "Si", "Si", "Au", "Au", "Au", "Au", "Au", "Au", "Au", "Au", "Au", "Au", "Au", "Au", "Au", "Au", "Au", "Au", "Au", "Au", "Au", "Au", "Au", "Au", "Au", "Au", "Au", "Au", "Au", "Au", "Au", "Au", "Au", "Au"], "positions_angstrom": [[-4.87, -2.09, 5.5], [-3.672, 2.64, 5.5], [-9.618, -2.09, 5.5], [-7.14, 0.714, 6.138], [-2.392, 0.714, 6.138], [-11.888, 0.714, 6.138], [-5.983, 2.984, 6.47], [-11.929, -1.746, 6.47], [-7.182, -1.746, 6.47], [-4.811, 0.208, 7.251], [-10.757, -4.522, 7.251], [-9.558, 0.208, 7.251], [-8.353, 2.415, 7.841], [-3.605, 2.415, 7.841], [-9.552, -2.315, 7.841], [-2.414, -0.378, 8.609], [-11.909, -0.378, 8.609], [-7.161, -0.378, 8.609], [-6.039, 1.83, 8.888], [-11.986, -2.9, 8.888], [-7.238, -2.9, 8.888], [-4.847, -0.939, 9.843], [-3.648, 3.791, 9.843], [-9.595, -0.939, 9.843], [-8.366, 1.25, 10.164], [-3.618, 1.25, 10.164], [-9.564, -3.48, 10.164], [-6.013, 3.173, 11.07], [-11.962, -1.57, 11.083], [-7.21, -1.565, 11.063], [-5.97, 0.632, 11.421], [-1.239, 0.644, 11.427], [-10.732, 0.646, 11.42], [-8.347, 2.599, 12.351], [-3.616, 2.574, 12.343], [-9.556, -2.154, 12.33], [-8.415, 0.067, 12.591], [-3.663, 0.087, 12.631], [-13.18, 0.054, 12.595], [-6.035, 2.001, 13.46], [-11.984, -2.778, 13.559], [-7.21, -2.711, 13.53], [-1.272, -0.562, 13.941], [-10.799, -0.53, 13.907], [-5.985, -0.521, 13.972], [-8.398, 1.377, 14.731], [-3.596, 1.358, 14.843], [-9.59, -3.334, 14.709], [-3.646, -1.129, 15.215], [-13.176, -1.105, 15.052], [-8.439, -1.126, 14.987], [-5.98, 1.536, 15.791], [-11.023, -1.878, 16.194], [-7.187, -3.653, 15.923], [-5.994, 3.282, 17.525], [-8.021, 5.257, 17.435], [-11.036, 4.704, 17.048], [-12.402, 2.011, 17.498], [-14.784, 0.374, 16.696], [-9.118, 2.515, 17.138], [-14.042, 4.43, 17.908], [-16.75, 2.618, 17.361], [-4.136, 2.901, 19.594], [-5.846, 5.319, 19.484], [-8.072, 3.475, 19.606], [-10.331, 1.79, 19.638], [-12.687, -0.062, 19.571], [-9.884, 5.848, 19.512], [-12.009, 4.064, 19.665], [-14.342, 2.263, 19.632], [-6.084, 3.203, 21.647], [-7.859, 5.568, 21.647], [-10.089, 3.794, 21.647], [-12.319, 2.02, 21.647], [-14.548, 0.246, 21.647], [-8.314, 1.429, 21.647], [-14.093, 4.385, 21.647], [-16.323, 2.611, 21.647], [-4.082, 2.907, 23.697], [-5.857, 5.272, 23.697], [-8.087, 3.498, 23.697], [-10.316, 1.724, 23.697], [-12.546, -0.049, 23.697], [-9.861, 5.863, 23.697], [-12.091, 4.09, 23.697], [-14.321, 2.316, 23.697]]}, "notes_on_the_results": {"warnings": ["The first layer's atoms have moved sideways against one another by 0.6 Å in rms, so that layer has turned or rearranged under the rest of the film, and the results are for that structure. In PET-MAD this placing takes 2.06 J/m² to part, against a median of 1.96 for all 16.", "The ceramic's top, from which the height is taken, is at its highest Si, and 0.45 Å above the bare face's. Of the atoms in its outer 1 Å, 3 of 6 Si have risen by 0.12 to 0.45 Å and 1 of 6 Si has sunk by 0.11 Å. The rest have kept their heights within 0.1 Å.", "Relaxed from where they part, the two sides would give 2.53 J/m². The work to part is less, since a side lies lower when it's relaxed as it was first made."]}, "run_times": ["search of a film's placings with PET-MAD (86 atoms): 85 s on 16 vCPUs (AMD EPYC).", "r²SCAN+rVV10 relaxation of a slab, 5 runs (32 to 86 atoms): 37 to 335 s each on 16 vCPUs (AMD EPYC, Intel Xeon)."]}